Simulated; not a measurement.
{"formula": "HfS2", "space_group": "P-3m1", "property": "a dopant's or impurity's charge states, levels and formation energy", "of": {"defect": "interstitial Li"}, "series": ["Guests between the atoms in HfS2 (P-3m1)", "Li between the atoms in different crystals"], "results": {"r²SCAN+rVV10": {"method": {"name": "r²SCAN+rVV10 supercell at one k-point, searched from several starting structures in PBEsol, corrected for its size, and set against HSE06's band edges, with the energies of the states that are stable or nearly so from a larger supercell of 108 atoms at four k-points", "program": "VASP 6.6.1 for the supercells and the alignment of the band edges, and our DFT code for the host's permittivities, gap in HSE06 and competing phases, with our own scripts for the search, the relaxations and the size correction", "known_error": "As it's run here, against 10 measured levels of interstitials (all in Si or Ge), this method was 0.08 eV off on average, or 7% of the gap (18% at worst), where guessing mid-gap is 27% off. Any that it didn't find in the gap (2) count as at its edge. That passed our mark. The tests of the method as it's run here weren't blind: the calculation, and our rules for which values count, were refined after results on those cases had been seen, though nothing was fitted to them. Formation energies were checked only for 8 interstitial 3d metals in Si, and were 0.43 eV (16%) from measured ones on average, and mostly too low.", "formation_energies": "They are VASP's, all raised by 0.01 eV, which is our DFT code's difference from it on single points at a charge of +1, each with its own elements. That is because VASP's PAW files here are lighter."}, "values": {"host_band_gap_in_HSE06_eV": 1.85, "stable_charges": [1, 0], "transition_levels": [{"charges": "+1/0", "rests_on": "a hydrogen-like model with r²SCAN's band mass", "above_valence_band_eV": 1.83, "below_conduction_band_eV": 0.02, "kind": "shallow donor"}], "formation_energy_with_fermi_level_at_valence_band_top_eV": {"+1": -1.65, "0": 0.18}, "formation_energy_with_fermi_level_in_mid_gap_eV": -0.72, "growth_for_these_energies": {"favours_the_defect": "most", "chemical_potentials_from_elements_at_0_K_eV": {"Li": -1.66}, "in_equilibrium_with": ["solid LiHf₄S₈ from Alexandria"]}}, "bader_charges": {"method": "Bader's partition of r²SCAN+rVV10's density in our DFT code, on VASP's structures and spins, in units of e. They are usually much smaller than formal charges.", "by_the_cell's_charge": {"+1": {"guest": 0.9, "nearest_neighbours": [{"element": "S", "count": 6, "mean_charge": -1.19, "in_the_perfect_crystal": -1.12}]}}}, "second_code": {"method": "Our DFT code repeated the stable states in r²SCAN+rVV10 as single points on VASP's structures and spins, with its own PAW files and its own energies of the elements. It then searched each for a lower electronic state, with the spin free and the atoms held. The structures, the band edges, any change in a larger supercell and any hydrogen-like estimate are taken from the first calculation, so those aren't checked.", "formation_energy_from_the_elements_in_mid_gap": {"VASP_eV": -2.39, "dft_eV": -2.38, "difference_as_percent": 0.5}, "search_by_charge": {"+1": "It found no state more than 0.05 eV lower."}}}, "HSE06": {"method": {"name": "HSE06 supercell at one k-point, with the atoms relaxed from where r²SCAN+rVV10 left them after a search in PBEsol, and corrected for its size, with r²SCAN+rVV10's changes of energy in a larger supercell of 108 atoms at four k-points", "program": "Our DFT code, after the semilocal runs in VASP 6.6.1, with our own scripts for the search, the relaxations and the size correction", "known_error": "As it's run here, against 9 measured levels of interstitials (all in Si or Ge), this method was 0.13 eV off on average, or 12% of the gap (28% at worst), where guessing mid-gap is 26% off. Any that it didn't find in the gap (2) count as at its edge. That missed our pass mark, since it lacked over a fifth of the levels. It gave no value for 1 more. The tests of the method as it's run here weren't blind: the calculation, and our rules for which values count, were refined after results on those cases had been seen, though nothing was fitted to them."}, "values": {"host_band_gap_eV": 1.86, "stable_charges": [1, 0], "transition_levels": [{"charges": "+1/0", "rests_on": "a hydrogen-like model with r²SCAN's band mass", "above_valence_band_eV": 1.84, "below_conduction_band_eV": 0.02, "kind": "shallow donor"}]}}, "DD-RSH-CAM": {"method": {"name": "DD-RSH-CAM supercell at one k-point, with the atoms relaxed from where r²SCAN+rVV10 left them after a search in PBEsol, and corrected for its size, with r²SCAN+rVV10's changes of energy in a larger supercell of 108 atoms at four k-points", "program": "Our DFT code, after the semilocal runs in VASP 6.6.1, with our own scripts for the search, the relaxations and the size correction", "known_error": "As it's run here, against 9 measured levels of interstitials (all in Si or Ge), this method was 0.23 eV off on average, or 20% of the gap (54% at worst), and mostly too high, where guessing mid-gap is 26% off. Any that it didn't find in the gap (2) count as at its edge. That missed our pass mark, since it lacked over a fifth of the levels. It gave no value for 1 more. The tests of the method as it's run here weren't blind: the calculation, and our rules for which values count, were refined after results on those cases had been seen, though nothing was fitted to them."}, "values": {"host_band_gap_eV": 2.07, "stable_charges": [1, 0], "transition_levels": [{"charges": "+1/0", "rests_on": "a hydrogen-like model with r²SCAN's band mass", "above_valence_band_eV": 2.04, "below_conduction_band_eV": 0.02, "kind": "shallow donor"}]}}}, "agreement": "The functionals r²SCAN+rVV10, HSE06 and DD-RSH-CAM agree that this defect can turn positive (a donor level), and that it is stable at a charge of +1 and 0. A level counts here however deep it is, and needn't dope the crystal. The one level that can be compared is (+1/0): r²SCAN+rVV10, HSE06 and DD-RSH-CAM make it shallow by the same hydrogen-like model, and differ by under 1% of the gap. These results aren't independent: the hybrids start from r²SCAN+rVV10's structures and spins, or from each other's, and try no other charge, and r²SCAN+rVV10 takes HSE06's band edges.", "formation_energy_from_the_elements_in_mid_gap": {"about": "The guest comes from its element at 0 K, and any atom that it replaces returns to its own, so no compound limits their chemical potentials. The Fermi level is in the middle of HSE06's gap, and each method has its own lowest charge there. The elements have r²SCAN's structures and magnetic orders in each method, but for weak moments and moves worth under 0.05 eV, and any change that r²SCAN found in a larger supercell is added in each. Unless it's noted otherwise, the r²SCAN and rev-vdW-DF2 values are VASP's, shifted by our DFT code's difference from it on single points in r²SCAN. The HSE06 value comes from the same code and supercells as its levels, with no dispersion forces. The rev-vdW-DF2 value comes from single points in VASP on r²SCAN's structures and spins, at each charge within 0.5 eV of the lowest in r²SCAN. HSE06's and rev-vdW-DF2's formation energies haven't been checked against measurements.", "r²SCAN+rVV10": {"program": "VASP, shifted towards our DFT code", "charge": 1, "energy_eV": -2.38}, "HSE06": {"program": "our DFT code", "charge": 1, "energy_eV": -2.31, "by_charge_with_fermi_level_at_valence_band_top_eV": {"+1": -3.24}}, "rev-vdW-DF2": {"program": "VASP, shifted towards our DFT code", "charge": 1, "energy_eV": -2.26}, "agreement": {"on_the_sign": "they agree", "spread_eV": 0.12, "spread_as_percent_of_the_mean_size": 5}}, "explaining_quantities": {"about": "These are for the first supercell, and the charges that came out stable, except those whose energy is only an estimate. Each functional relaxes from the last one's structure, and stops once it's predicted to gain under 8 meV more (16 in r²SCAN, after its first step), so distances may be a few hundredths of an Å off its own minimum, or still the last one's. One k-point can split bonds that should be equal, by as much as 6% for a soft centre in a narrow gap, and so a splitting of that size doesn't show a real distortion. A guest's move off its site may be false too. Orbitals are Kohn–Sham ones at the supercell's one k-point, which misses the band edges, and count from that functional's own valence-band top with no correction for the cell's charge, so they aren't transition levels. The nearest atoms needn't all be bonded.", "host_band_edges_on_r²SCAN+rVV10's_structure_with_the_mean_potentials_aligned": {"r²SCAN+rVV10": {"valence_band_top_eV": 0.0, "conduction_band_bottom_eV": 1.35}, "HSE06": {"valence_band_top_eV": -0.3, "conduction_band_bottom_eV": 1.55}}, "host_static_permittivity_in_r²SCAN_principal_values": [5.4, 35.5, 35.5], "r²SCAN+rVV10": {"moments_and_shares": "within VASP's atomic spheres", "by_charge": {"+1": {"no_atom_moved_in_this_functional": true, "nearest_atoms_Å": {"S": [2.56, 2.57, 2.57, 2.58, 2.58, 2.6], "Hf": [3.16, 3.16]}, "largest_move_of_a_host_atom_Å": 0.22, "the_cell's_moment_μB": 0, "highest_filled_orbital": {"eV": -0.24, "percent_on_the_guest": 0}, "lowest_empty_orbital": {"eV": 1.56, "percent_on_the_guest": 0}}}}, "HSE06": {"moments_and_shares": "Hirshfeld's and Voronoi's, in our DFT code", "by_charge": {"+1": {"no_atom_moved_in_this_functional": true, "nearest_atoms_Å": {"S": [2.55, 2.56, 2.56, 2.58, 2.58, 2.59], "Hf": [3.16, 3.16]}, "largest_move_of_a_host_atom_Å": 0.22, "the_cell's_moment_μB": 0, "highest_filled_orbital": {"eV": -0.25, "percent_on_the_guest": 0}, "lowest_empty_orbital": {"eV": 2.08, "percent_on_the_guest": 1}}}}, "DD-RSH-CAM": {"moments_and_shares": "Hirshfeld's and Voronoi's, in our DFT code", "by_charge": {"+1": {"no_atom_moved_in_this_functional": true, "nearest_atoms_Å": {"S": [2.55, 2.56, 2.56, 2.57, 2.58, 2.59], "Hf": [3.16, 3.16]}, "largest_move_of_a_host_atom_Å": 0.22, "the_cell's_moment_μB": 0, "highest_filled_orbital": {"eV": -0.25, "percent_on_the_guest": 0}, "lowest_empty_orbital": {"eV": 2.29, "percent_on_the_guest": 1}}}}}, "structure": {"host": {"relaxed_in": "r²SCAN+rVV10", "relaxed_by": "our DFT code", "cell": {"a": 3.63, "c": 5.88}, "sites": [["Hf", "1a", 0, 0, 0], ["S", "2d", "1/3", "2/3", 0.2446]], "starting_structure": "a calculated one from the Materials Project"}, "defect_in_r²SCAN+rVV10": {"supercell_vectors_Å": [[10.891, 0.0, 0.0], [5.446, 9.432, 0.0], [0.0, 0.0, 11.76]], "the_16_nearest_atoms_from_the_guest_by_charge_Å": {"+1": [["S", -1.75, 1.01, 1.57], ["S", -1.75, -1.03, -1.57], ["S", 0.02, 2.03, -1.57], ["S", 0.02, -2.05, 1.57], ["S", 1.79, 1.01, 1.57], ["S", 1.79, -1.03, -1.57], ["Hf", 0.01, -0.01, 3.16], ["Hf", 0.02, -0.01, -3.16], ["S", -3.6, 2.07, -1.52], ["S", -3.6, -2.09, 1.51], ["S", 0.02, 4.17, 1.51], ["S", 0.02, -4.19, -1.51], ["S", 3.64, 2.08, -1.52], ["S", 3.64, -2.09, 1.51], ["Hf", -1.8, 3.15, 2.96], ["Hf", -1.81, 3.14, -2.96]]}}}, "notes": {"on all the methods": ["Charges from +1 to −1 were calculated, in a supercell of 54 atoms whose images lie 10.9 Å apart. There, at one mean-value k-point, away from Γ, VASP relaxed 20 defect structures with PBEsol, and then, with r²SCAN+rVV10, the best at each charge that the defect held. A relaxation stops, often at its first step in the second functional, once it is predicted to gain under 4 meV more in the first or 8 meV in the second (16 after its first step), and that gain is counted. One that runs out of steps may have up to 50 meV left. The size correction (after Kumagai and Oba) uses a static permittivity of 5 to 36 by axis. Of the structures in PBEsol, 12 began from random places, at a charge of +1. Where PBEsol left other forms near the best there, the lowest few were relaxed in r²SCAN+rVV10 too. That stage found no clearly lower state that is counted.", "Only its likeliest places and some random ones were calculated, so a lower one may have been missed.", "A guest that takes a host atom's site, and leaves that atom between the others, can count as this defect too, but the search often misses such forms. The values aren't compared with those of the two as separate defects, which may cost less.", "Only the nearest neighbours are listed, so longer bonds may be left out.", "Every value leaves out spin–orbit coupling, which in r²SCAN+rVV10 hardly changes the host's gap.", "The host was relaxed with its symmetry kept. On a coarser k-mesh that both codes took, VASP's gap with the supercell's PAW files differs from our DFT code's in HSE06 by −0.019 eV (−1.0%), and in DD-RSH-CAM by −0.070 eV (−3.4%). The conduction-band bottom is set by our DFT code's gap, so depths below it from VASP's cells would change by as much against VASP's own.", "DD-RSH-CAM's share of exact exchange comes from the electronic permittivity in r²SCAN, and wasn't made self-consistent. Fitted to the screening in the random-phase approximation on r²SCAN's bands, its inverse range is 1.31 Å⁻¹.", "The search can still miss a lower structure. In 91 settled defects of a random sample, twelve further random starting structures at each charge that they held lowered the least energy at some Fermi level by over 0.1 eV in 11, in r²SCAN's first supercell. The median of those falls was 0.4 eV (17% of the gap), and the largest 1.9 eV. Counting unstable charges too, 27 of 424 states fell by over 0.1 eV. This record's values include no such further random structures.", "To scale any error here, 0.1 eV is 5.4% of this crystal's gap in HSE06. The tests and other runs of ours that the methods' notes cite mostly used earlier builds of the programs."], "on r²SCAN+rVV10": ["Aligned by the mean electrostatic potential, HSE06's valence-band top lies 0.30 eV below r²SCAN+rVV10's, and its conduction-band bottom 0.20 eV above r²SCAN+rVV10's, whose gap is 1.35 eV with the supercell's settings. Unless it is said below, a deep level stays put while those edges move, so its depth changes by that edge's shift.", "With r²SCAN+rVV10, VASP also relaxed the states that are stable or nearly so in a larger supercell, of 108 atoms whose images lie 13.9 Å apart, and corrected them likewise. That changed their energies by +0.08 eV at +1. In that cell they and the perfect crystal were last relaxed with four k-points in place of one, which by itself changed their energies by up to 0.01 eV. The results include those changes, while the structures are the first cell's. Any other charge takes the change of the nearest one that was repeated. Counting from the valence-band top, the first cell alone gave (+1/0) shallow, about 0.024 eV from the conduction-band bottom by a hydrogen-like model.", "The level (+1/0) is shallow: no deeper state of its electron was found by a search that began in PBEsol, and a hydrogen-like model with a calculated band mass of 0.63 free-electron masses binds it by roughly 0.024 eV.", "At a charge of +1, it has 6 S at 2.56 to 2.60 Å.", "From its element at 0 K, whatever else that would form, it costs 1.66 eV less.", "With the Fermi level less than 1.65 eV above the valence-band top its energy is below zero, so it would form until it had pushed the Fermi level back.", "The chemical potentials rest on energies at 0 K in r²SCAN+rVV10, by our DFT code, of the elements, the host and any competing phases, each relaxed within its symmetry and searched for lower magnetic states in small cells. Those phases were picked from lists of known and predicted crystals by earlier calculations and learned potentials' estimates, so one may have been missed. Unmeasured cells that seem to be only the host with a little of the guest weren't counted.", "The potentials depend on a compound of which our lists have no measured structure. If it isn't really so stable, the defect would usually cost less."], "on HSE06": ["Our DFT code then relaxed the perfect cell and two of the defect's structures in HSE06, on the same lattice but without dispersion forces. The perfect cell's atoms moved by up to 0.01 Å, which gained 0.01 eV, and the defect's structures were given the same moves beforehand. The valence-band top and the gap of 1.86 eV are HSE06's by our DFT code for the crystal's own cell, whose atoms were relaxed likewise, but on a k-mesh and with its symmetry kept. That widened the gap by 0.01 eV.", "At each structure's end our DFT code searched for a lower electronic state, with the net spin free. The atoms were held in that search, so it can miss a state that is lower only once they have moved. For the states that count it found none more than 0.03 eV lower.", "With r²SCAN+rVV10, VASP also relaxed the states that are stable or nearly so in a larger supercell, of 108 atoms whose images lie 13.9 Å apart, and corrected them likewise. That changed their energies by +0.08 eV at +1. In that cell they and the perfect crystal were last relaxed with four k-points in place of one, which by itself changed their energies by up to 0.01 eV. HSE06 wasn't run in that cell, and its energies at those charges are given the same changes. Any other charge takes the change of the nearest one that was repeated.", "As the Fermi level rises through the gap, the defect's charge goes from +1 to 0. (+1/0) is shallow: no deeper state of its electron was found, and a hydrogen-like model with a calculated band mass of 0.63 free-electron masses binds it by roughly 0.024 eV. No negative state was found to be stable in the gap.", "Counting from the valence-band top, the study from r²SCAN+rVV10's energies, in HSE06's gap of 1.85 eV on r²SCAN's structure, has (+1/0) shallow, about 0.024 eV from the conduction-band bottom by a hydrogen-like model.", "At a charge of +1, it has 6 S at 2.55 to 2.59 Å.", "In HSE06 some of the charge is in a band at a charge of 0, so that state is left out.", "The defect's own relaxation in HSE06 gained 0.00 eV at +1.", "These further numbers aren't settled. A state at a charge of 0 isn't counted, since some of the charge is in a band. If it is counted, then by HSE06's own states, at +1 and 0, (+1/0) lies 0.11 eV inside the conduction band. The energy of so spread an electron depends on the cell. At its one k-point, the perfect crystal's lowest empty level lies 0.24 eV above the conduction-band bottom, and the electron gains up to 0.11 eV by exchange with itself.", "A shallow level's depth isn't the hybrid's own, since the model takes the mass and permittivity that the study in r²SCAN used."], "on DD-RSH-CAM": ["Our DFT code then relaxed the perfect cell and two of the defect's structures in DD-RSH-CAM, on the same lattice but without dispersion forces. The perfect cell's atoms moved by up to 0.01 Å, which gained 0.02 eV, and the defect's structures were given the same moves beforehand. The valence-band top and the gap of 2.07 eV are DD-RSH-CAM's by our DFT code for the crystal's own cell, whose atoms were relaxed likewise, but on a k-mesh and with its symmetry kept. That hardly changed the gap. DD-RSH-CAM's share of exact exchange falls from 100% at short range to 13% at long range, which is the inverse of the crystal's electronic permittivity, and is half way between at 0.4 Å. Where a band edge is made of d levels whose shell isn't full, DD-RSH-CAM's gap can be far too wide: by 1 to 3 eV in the monoxides from MnO to NiO (Liu et al., 2020, J. Phys.: Condens. Matter 32, 015502). In our tests it is 0.7 eV too wide in TiO₂, whose shell is empty, and in LiCoO₂, whose cobalt has no moment, it is 6.5 eV where HSE06 gives 4.2.", "At each structure's end our DFT code searched for a lower electronic state, with the net spin free. The atoms were held in that search, so it can miss a state that is lower only once they have moved. For the states that count it found none more than 0.03 eV lower.", "With r²SCAN+rVV10, VASP also relaxed the states that are stable or nearly so in a larger supercell, of 108 atoms whose images lie 13.9 Å apart, and corrected them likewise. That changed their energies by +0.08 eV at +1. In that cell they and the perfect crystal were last relaxed with four k-points in place of one, which by itself changed their energies by up to 0.01 eV. DD-RSH-CAM wasn't run in that cell, and its energies at those charges are given the same changes. Any other charge takes the change of the nearest one that was repeated.", "As the Fermi level rises through the gap, the defect's charge goes from +1 to 0. (+1/0) is shallow: no deeper state of its electron was found, and a hydrogen-like model with a calculated band mass of 0.63 free-electron masses binds it by roughly 0.024 eV. No negative state was found to be stable in the gap.", "Counting from the valence-band top, the study from r²SCAN+rVV10's energies, in HSE06's gap of 1.9 eV, has (+1/0) shallow, about 0.024 eV from the conduction-band bottom by a hydrogen-like model.", "At a charge of +1, it has 6 S at 2.55 to 2.59 Å.", "In DD-RSH-CAM some of the charge is in a band at a charge of 0, so that state is left out.", "The defect's own relaxation in DD-RSH-CAM gained 0.00 eV at +1.", "These further numbers aren't settled. A state at a charge of 0 isn't counted, since some of the charge is in a band. If it is counted, then by DD-RSH-CAM's own states, at +1 and 0, (+1/0) lies 0.01 eV below the conduction-band bottom. The energy of so spread an electron depends on the cell. At its one k-point, the perfect crystal's lowest empty level lies 0.25 eV above the conduction-band bottom, and the electron gains up to 0.23 eV by exchange with itself.", "A shallow level's depth isn't the hybrid's own, since the model takes the mass and permittivity that the study in r²SCAN used."]}, "run_times": ["HSE06 single point, with a search for lower states, in our DFT code (54 atoms): 419 s on 8 vCPUs (Intel Xeon).", "HSE06 relaxation, with a search for lower states, in our DFT code, 3 runs (54 to 55 atoms): 124 to 952 s each on 8 vCPUs (AMD EPYC, Intel Xeon).", "HSE06 band edges of the host in our DFT code (3 atoms): 7 s on 16 vCPUs (AMD EPYC).", "HSE06 relaxation of the host's own cell in our DFT code (3 atoms): 13 s on 8 vCPUs (Intel Xeon).", "HSE06 band edges of the host in our DFT code (3 atoms): 11 s on 8 vCPUs (AMD EPYC).", "DD-RSH-CAM single point, with a search for lower states, in our DFT code (54 atoms): 431 s on 8 vCPUs (Intel Xeon).", "DD-RSH-CAM relaxation, with a search for lower states, in our DFT code, 3 runs (54 to 55 atoms): 373 to 2,678 s each on 8 vCPUs (Intel Xeon).", "DD-RSH-CAM band edges of the host in our DFT code (3 atoms): 7 s on 16 vCPUs (AMD EPYC).", "DD-RSH-CAM relaxation of the host's own cell in our DFT code (3 atoms): 11 s on 8 vCPUs (AMD EPYC).", "DD-RSH-CAM band edges of the host in our DFT code (3 atoms): 16 s on 8 vCPUs (Intel Xeon).", "HSE06 single point of a reference in our DFT code (1 atoms): 7 s on 8 vCPUs (AMD EPYC).", "r²SCAN+rVV10 single point, with a search for lower states, in our DFT code, 2 runs (54 to 55 atoms): 49 to 50 s each on 8 vCPUs (AMD EPYC).", "r²SCAN+rVV10 single point of a reference in our DFT code (1 atoms): 7 s on 8 vCPUs (Intel Xeon)."]}